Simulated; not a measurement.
{"formula": "YPd2Si", "space_group": "Pnma", "property": "plasma frequency and Fermi velocity", "method": {"name": "r²SCAN", "program": "The DFT code and BoltzTraP2 26.3.1", "known_error": "In our tests on 28 metals, its plasma frequencies missed the measured ones by 13% in the median and were mostly too high, most of all in the magnets Fe and FeSn, at 1.7 and 2.6 times the measured."}, "notes": ["BoltzTraP2 interpolated the bands from 882 irreducible k-points. The sums over the Fermi surface are at 300 K, without spin–orbit coupling. The plasma frequency is Drude's, unscreened. All electrons are taken to have one mean free path λ, which isn't calculated. Correlations that make electrons heavier are left out."], "values": {"plasma_frequency_eV": 2.43, "rms_fermi_velocity_1e5_m_per_s": 3.35, "resistivity_times_mean_free_path_1e-16_ohm_m2": 30.2, "lowest_plasma_frequency_eV": 1.89, "highest_plasma_frequency_eV": 2.95, "resistivity_times_mean_free_path_along_best_axis_1e-16_ohm_m2": 21.3, "resistivity_times_mean_free_path_along_worst_axis_1e-16_ohm_m2": 48.7}, "structure": {"cell": {"a": 7.332, "b": 6.932, "c": 5.516}, "sites": [["Y", "4c", 0.0291, 0.25, 0.1425], ["Pd", "8d", 0.1768, 0.0521, 0.5939], ["Si", "4c", 0.377, 0.25, 0.857]], "relaxed_in": "r²SCAN", "starting_structure": "a calculated one from the Materials Project"}, "ground_state": {"method": "r²SCAN", "program": "dft", "energy_above_hull_meV_per_atom": 0, "magnetic_order": "none"}, "notes_on_the_results": {"notes": ["The plasma frequency is 2.95 eV along b, 2.33 along a and 1.89 along c, with a root mean square of 2.43.", "The resistivity times λ is 21.3 × 10⁻¹⁶ Ω m² along b, 31.2 along a and 48.7 along c, with a harmonic mean of 30.2."]}, "run_times": {"this_property": ["r²SCAN single point with band energies, 8 runs (16 atoms, 160 k-points): from 10 s (bands at 60 k-points) to 28 s (bands at 441 k-points) on 16 vCPUs (AMD EPYC), summing to 3.0 min.", "BoltzTraP2, band interpolation and Boltzmann transport, 4 runs (16 atoms): from 3 s (5 bands, 60 irreducible k-points) to 5 s (7 bands, 882 irreducible k-points) on 4 vCPUs (AMD EPYC), summing to 14 s.", "Together these used 48 vCPU-minutes."]}}